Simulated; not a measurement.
{"formula": "Li2(OH)Cl", "space_group": "P4mm", "property": "effective masses", "method": {"name": "r²SCAN+rVV10 without spin–orbit coupling or phonons, as the bare bands' conductivity masses, averaged over each edge's carriers at 300 K", "program": "The DFT code and BoltzTraP2 26.3.1", "known_error": "In our tests against HSE06 with spin–orbit coupling, r²SCAN's mean masses were 8% off for the electrons of 12 semiconductors and 13% off for the holes of nine, which were mostly too light."}, "notes": ["A carrier's mass is the harmonic mean over directions.", "The distance to the next band is the least at one k-point, among the states within 0.1 eV of the edge.", "The remaining notes are on the crystal's structure and ground state.", "The gap in r²SCAN+rVV10 is typically 20 to 30% too narrow, by our tests."], "values": {"electron_mass_mₑ": 0.51, "electron_masses_by_direction_mₑ": {"in the ab plane": 0.47, "along c": 0.62}, "electron_density_of_states_mass_mₑ": 0.51, "effective_density_of_conduction_states_at_300_K_per_cm3": 9.2e+18, "conduction_bottom_at": "Γ", "distance_to_the_next_conduction_band_eV": 1.83, "hole_mass_mₑ": 2.0, "hole_masses_by_direction_mₑ": {"in the ab plane": 2.1, "along c": 1.9}, "hole_density_of_states_mass_mₑ": 4.2, "effective_density_of_valence_states_at_300_K_per_cm3": 2.2e+20, "valence_top_at": "M", "distance_to_the_next_valence_band_eV": 0.0}, "structure": {"cell": {"a": 3.883, "c": 3.724}, "sites": [["Li", "2c", 0.5, 0, 0], ["O", "1a", 0, 0, 0.0906], ["H", "1a", 0, 0, 0.3499], ["Cl", "1b", 0.5, 0.5, 0.5858]], "relaxed_in": "r²SCAN+rVV10", "starting_structure": "a calculated one from the Alexandria database"}, "ground_state": {"method": "r²SCAN+rVV10", "program": "dft", "energy_above_hull_meV_per_atom": 6, "magnetic_order": "none"}, "notes_on_the_results": {"notes": ["Two bands meet at the valence top, to within 5 meV."]}, "run_times": {"this_property": ["r²SCAN+rVV10 single point with band energies, 6 runs (5 atoms, 150 k-points): from 6 s (bands at 19 k-points) to 10 s (bands at 320 k-points) on 4 vCPUs (Intel Xeon), summing to 49 s.", "BoltzTraP2, band interpolation and Boltzmann transport (5 atoms, 3 bands, 620 irreducible k-points): 47 s on 4 vCPUs (Intel Xeon).", "Together these used 6.4 vCPU-minutes."]}}